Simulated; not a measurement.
{"formula": "IrS4", "space_group": "P2_1/c", "property": "plasma frequency and Fermi velocity", "method": {"name": "r²SCAN+rVV10", "program": "Our DFT code and BoltzTraP2 26.3.1", "known_error": "In our tests on 28 metals, its plasma frequencies missed the measured ones by 13% in the median and were mostly too high, most of all in the magnets Fe and FeSn, at 1.7 and 2.6 times the measured."}, "notes": ["BoltzTraP2 interpolated the bands from 858 irreducible k-points. The sums over the Fermi surface are at 300 K, without spin–orbit coupling. The plasma frequency is Drude's, unscreened. All electrons are taken to have one mean free path λ, which isn't calculated. Correlations that make electrons heavier are left out."], "caution": "The crystal's structure or ground state is in some doubt; see the notes after the results.", "structure": {"cell": {"a": 7.002, "b": 4.664, "c": 6.499, "beta": 118.69}, "sites": [["Ir", "2a", 0, 0, 0], ["S", "4e", 0.1947, 0.171, 0.8129], ["S", "4e", 0.2854, 0.6764, 0.1893]], "relaxed_in": "r²SCAN+rVV10", "starting_structure": "a calculated one from the Alexandria database"}, "values": {"plasma_frequency_eV": 2.62, "rms_fermi_velocity_1e5_m_per_s": 3.26, "resistivity_times_mean_free_path_1e-16_ohm_m2": 25.0, "lowest_plasma_frequency_eV": 1.36, "highest_plasma_frequency_eV": 3.51, "resistivity_times_mean_free_path_along_best_axis_1e-16_ohm_m2": 14.4, "resistivity_times_mean_free_path_along_worst_axis_1e-16_ohm_m2": 76.4}, "ground_state": {"method": "r²SCAN+rVV10", "program": "our DFT code", "energy_above_hull_meV_per_atom": 57, "magnetic_order": "none"}, "repeats": [{"of": "a sum over the Fermi surface", "report": ["Fermi surface at 300 K, on the structure that our DFT code relaxed, by BoltzTraP2 on VASP's bands in r²SCAN+rVV10 without spin–orbit coupling.", "The plasma frequency is 3.50 eV along b, 2.55 at 14° from c and 1.35 at 14° from the normal to the bc plane, with a root mean square of 2.62. The root-mean-square velocity is 3.25 × 10⁵ m/s. On its own k-mesh and at 300 K, this sum has 0.46 states per eV and atom at the Fermi level.", "With one mean free path for all electrons, the resistivity times that path is 14.4 × 10⁻¹⁶ Ω m² along b, 26.7 at 13° from c and 77.2 at 13° from the normal to the bc plane, with a harmonic mean of 25.0.", "Each run chooses its own uniform k-mesh, which here has 3,080 points, so part of any difference from another run may be the mesh's."], "run_times": {"this_calculation": ["BoltzTraP2, band interpolation and Boltzmann transport, 3 runs (10 atoms, 4 bands): from 3 s (129 irreducible k-points) to 4 s (858 irreducible k-points) on 4 vCPUs (AMD EPYC), summing to 10 s."]}}], "notes_on_the_results": {"notes": ["The plasma frequency is 3.51 eV along b, 2.55 at 14° from the normal to the ab plane and 1.36 at 14° from a, with a root mean square of 2.62. On their own k-mesh, these sums have 0.46 states per eV and atom at the Fermi level.", "The resistivity times λ is 14.4 × 10⁻¹⁶ Ω m² along b, 26.7 at 14° from c and 76.4 at 14° from the normal to the bc plane, with a harmonic mean of 25.0.", "The remaining notes are on the crystal's structure and ground state.", "The crystal's relaxation moved far from the starting structure."]}, "run_times": {"this_property": ["Our DFT code, r²SCAN+rVV10 single point with band energies, 5 runs (10 atoms, 240 k-points): from 10 s (bands at 328 k-points) to 16 s (bands at 858 k-points) on 16 vCPUs (AMD EPYC), summing to 65 s.", "BoltzTraP2, band interpolation and Boltzmann transport, 3 runs (10 atoms, 4 bands): from 3 s (129 irreducible k-points) to 5 s (858 irreducible k-points) on 4 vCPUs (AMD EPYC), summing to 11 s.", "Together these used 18 vCPU-minutes."]}}